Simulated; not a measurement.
{"formula": "MoNi3Pt4", "space_group": "I4/mmm", "property": "relaxed structure and formation energy", "method": {"name": "r²SCAN", "program": "dft", "known_error": "On magnetic metals in our tests, it missed measured formation enthalpies by 0.08 eV per atom and volumes by 2% on average. Its competing phases and elements may have used any of our builds. Put on one zero, their energies agreed within 0.13 meV per atom in nine of ten, but about one magnetic run in fifty ended in another state."}, "notes": ["A learned potential took the relaxation's first steps, and DFT finished it. No distortion of lower symmetry was looked for, except any that an order of spins or orbitals brings, so the crystal may be unstable against one.", "The values with spin–orbit coupling rest on a further run, with no atom moved and the spins started along c. All the others leave it out.", "The hull is built from a list of measured and predicted phases of these elements, in the same method. Most of those were relaxed by a learned potential and then loosely by DFT, which in a few left the potential's cell as it was.", "In our tests the cohesive energies of 22 transition metals missed by 0.4 eV per atom on average, and a compound carries its elements' errors in proportion.", "The states at the Fermi level are averaged over about 0.1 eV.", "A label such as Ni1 counts that element's sites, in the structure's order.", "The formation energy is relative to bcc Mo, ferromagnetic fcc Ni and fcc Pt.", "Our list of phases has no other structure of this formula, so none was compared.", "r²SCAN can give a metal moments that are too large, or that the real one lacks, and can choose the wrong order."], "caution": "Some of these results are doubtful; see the notes after them.", "values": {"formation_energy_eV_per_atom": -0.162, "energy_above_hull_meV_per_atom": 55, "cohesive_energy_eV_per_atom": 5.45, "band_gap_eV": 0.0, "states_at_fermi_level_per_eV_per_atom": 1.15, "unenhanced_sommerfeld_coefficient_mJ_per_K2_per_mol_of_atoms": 2.7, "density_g_per_cm3": 16.05, "volume_Å3_per_atom": 13.61, "magnetic_order": "antiferromagnetic", "kind_of_order_is_decided_in_this_method": false, "net_moment_μB_per_formula_unit": 0.0, "formation_energy_with_spin_orbit_eV_per_atom": -0.159, "band_gap_with_spin_orbit_eV": 0.0, "states_at_fermi_level_with_spin_orbit_per_eV_per_atom": 1.07, "dimensions_of_bonding": 3, "is_polar": false, "nearest_neighbours_Å": {"Ni–Pt": 2.63, "Mo–Pt": 2.68}, "neighbours": {"Mo": "8 Pt at 2.68 Å and 4 Ni at 2.71 Å [cuboctahedron]", "Ni1": "8 Pt at 2.68 Å and 4 Mo at 2.71 Å [cuboctahedron]", "Ni2": "8 Pt (4 at 2.63 and 4 at 2.69 Å) and 4 Ni at 2.71 Å [cuboctahedron]", "Pt": "6 Ni (2 at 2.63, 2 at 2.68 and 2 at 2.69 Å), 2 Mo at 2.68 Å and 4 Pt at 2.71 Å [cuboctahedron]"}, "shortest_distances_of_other_pairs_Å": {"Mo–Mo": 3.83}, "lowest_mixture_of_other_formulas": [{"formula": "MoPt2", "space_group": "Immm", "share_of_atoms": 0.375, "formation_energy_eV_per_atom": -0.387, "structure_is_from": "the Materials Project"}, {"formula": "NiPt", "space_group": "P4/mmm", "share_of_atoms": 0.375, "formation_energy_eV_per_atom": -0.132, "structure_is_from": "the Materials Project"}, {"formula": "Ni3Pt", "space_group": "Pm-3m", "share_of_atoms": 0.25, "formation_energy_eV_per_atom": -0.09, "structure_is_from": "the Materials Project"}], "energy_above_that_mixture_meV_per_atom": 55}, "structure": {"cell": {"a": 3.831, "c": 14.844}, "sites": [["Mo", "2a", 0, 0, 0], ["Ni", "2b", 0, 0, 0.5], ["Ni", "4e", 0, 0, 0.2529], ["Pt", "8g", 0, 0.5, 0.1258]], "relaxed_in": "r²SCAN", "before_relaxation": {"source": "a calculated one from the Alexandria database", "space_group": "I4/mmm", "cell": {"a": 3.868, "c": 14.935}, "sites": [["Mo", "2a", 0, 0, 0], ["Ni", "2b", 0, 0, 0.5], ["Ni", "4e", 0, 0, 0.2522], ["Pt", "8g", 0, 0.5, 0.1258]]}}, "notes_on_the_results": {"notes": ["The magnetic order is undecided, since the lowest states are too close to rank with confidence."]}, "run_times": {"relaxation_and_ground_state": ["The learned potential PET-OMat, first guess at the structure, which DFT may not use (8 atoms): 11 s on 4 vCPUs (Intel Xeon).", "r²SCAN single point, 12 runs: from 11 s (8 atoms, 400 k-points, light settings) to 51 s (8 atoms, 800 k-points, spin-polarised) on 4 vCPUs (Intel Xeon), summing to 6.3 min.", "r²SCAN single point, 7 runs (spin-polarised): from 20 s (16 atoms, 200 k-points, light settings) to 1.9 min (32 atoms, 128 k-points, light settings) on 16 vCPUs (Intel Xeon), summing to 5.8 min.", "r²SCAN relaxation, 3 runs (spin-polarised): from 18 s (8 atoms, 400 k-points, 4 steps) to 54 s (16 atoms, 400 k-points, 5 steps) on 16 vCPUs, summing to 1.7 min.", "r²SCAN single point with band energies (16 atoms, 400 k-points, bands at 111 k-points, spin-polarised): 37 s on 16 vCPUs (AMD EPYC).", "r²SCAN single point with density of states (16 atoms, 98 k-points, 784-point k-mesh for the density of states, spin-polarised): 29 s on 16 vCPUs (Intel Xeon).", "r²SCAN+SOC single point with density of states (16 atoms, 98 k-points, 784-point k-mesh for the density of states): 2.3 min on 16 vCPUs (Intel Xeon).", "Together these used 3.3 vCPU-hours."]}}